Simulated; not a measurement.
{"formula": "Sr2CaMg", "space_group": "Imm2", "property": "plasma frequency and Fermi velocity", "method": {"name": "r²SCAN", "program": "The DFT code and BoltzTraP2 26.3.1", "known_error": "In our tests on 28 metals, its plasma frequencies missed the measured ones by 13% in the median and were mostly too high, most of all in the magnets Fe and FeSn, at 1.7 and 2.6 times the measured."}, "notes": ["BoltzTraP2 interpolated the bands from 1455 irreducible k-points. The sums over the Fermi surface are at 300 K, without spin–orbit coupling. The plasma frequency is Drude's, unscreened. All electrons are taken to have one mean free path λ, which isn't calculated. Correlations that make electrons heavier are left out.", "These are the figures of the magnetic order that is given, and can change much with that order."], "structure": {"cell": {"a": 4.256, "b": 6.353, "c": 12.913}, "sites": [["Sr", "2a", 0, 0, 0], ["Sr", "2b", 0, 0.5, 0.214], ["Ca", "2a", 0, 0, 0.4318], ["Mg", "2b", 0, 0.5, 0.7253]], "relaxed_in": "r²SCAN", "starting_structure": "a calculated one from the Alexandria database"}, "values": {"plasma_frequency_eV": 2.84, "rms_fermi_velocity_1e5_m_per_s": 3.36, "resistivity_times_mean_free_path_1e-16_ohm_m2": 23.4, "lowest_plasma_frequency_eV": 2.38, "highest_plasma_frequency_eV": 3.21, "resistivity_times_mean_free_path_along_best_axis_1e-16_ohm_m2": 18.4, "resistivity_times_mean_free_path_along_worst_axis_1e-16_ohm_m2": 34.8, "spin_polarisation_of_current_percent": 4}, "ground_state": {"method": "r²SCAN", "program": "dft", "energy_above_hull_meV_per_atom": null, "magnetic_order": "ferrimagnetic", "kind_of_order_is_decided_in_this_method": false}, "notes_on_the_results": {"notes": ["The plasma frequency is 3.21 eV along a, 2.86 along b and 2.38 along c, with a root mean square of 2.84.", "The resistivity times λ is 18.4 × 10⁻¹⁶ Ω m² along a, 22.3 along b and 34.8 along c, with a harmonic mean of 23.4.", "The mean plasma frequency is 2.05 eV for the majority spin and 1.96 eV for the minority spin, which add in squares. In these sums the two spins have 0.48 and 0.71 states per eV and atom, with root-mean-square velocities of 3.83 and 3.01 × 10⁵ m/s. With one relaxation time, the current's spin polarisation is 4%, in favour of the majority spin.", "The remaining notes are on the crystal's structure and ground state.", "The magnetic order is undecided, since the lowest states are too close to rank with confidence. The spin density's absolute value adds up to 1.21 μB per formula unit, and the moments within atomic spheres, without their signs, to 0.08. Before it's relaxed, this state lies 6.7 meV per atom below the one without spin. DFT often gives a metal weak moments that the real one lacks, so this one's may not be real.", "The lowest antiferromagnetic state lies 0.8 meV per atom above this one, with the full k-points and before either is relaxed.", "The energy above the hull has no value, since the competing phases weren't searched for spins that no one atom holds, which could lower them too. Another structure of this formula, one from Alexandria in space group P4/mmm, lies 25 meV per atom below the crystal's state without spin."]}, "run_times": {"this_property": ["r²SCAN single point with band energies, 7 runs (4 atoms, 1,280 k-points, spin-polarised): from 3.6 min (bands at 320 k-points) to 12 min (bands at 1,455 k-points) on 4 vCPUs (Intel Xeon), summing to 45 min.", "BoltzTraP2, band interpolation and Boltzmann transport, 4 runs (4 atoms, 8 bands): from 6 s (77 irreducible k-points) to 21 s (1,455 irreducible k-points) on 4 vCPUs, summing to 40 s.", "Together these used 3.0 vCPU-hours."]}}